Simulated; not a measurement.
{"material": "amorphous B₆₈H₁₂C₁₁N₉ at 2.025 g/cm³", "family": "covalent amorphous films", "design": {"base": "B", "second": "N", "second_percent": 9, "third": "H", "third_percent": 12, "fourth": "C", "fourth_percent": 11, "packing": 78}, "nominal_atomic_percent": {"B": 68.0, "C": 11.0, "H": 12.0, "N": 9.0}, "method": "One cell of this glass, which learned potentials quenched from the melt and DFT then relaxed. One cell's values scatter about the glass's. Springs hindered gas molecules from forming while it was hot, and where there is Si they also hinder any O from bonding to C or H. The density is an input. So fast a quench leaves far more dangling bonds than a real film has, and the composition may really crystallise or unmix. VASP then calculated the cells in r²SCAN+rVV10 at one k-point, without spin. A cell counts as relaxed if no force is over 0.15 eV/Å. A learned potential proposes how the ions follow a strain or a field, and directions in which it slides are pinned. That can leave one cell's modulus a fifth too high. The moduli are Voigt's averages, an upper bound. Neighbours are counted within 0.4 Å of the sum of their covalent radii but not across four-membered rings, and their means are over the atoms other than hydrogen. The mean bond length averages each kind of bond's median, and leaves out bonds to hydrogen. The formation energy is from the elements' crystals and molecules, whose runs had their own cutoff and k-meshes, with no correction. The electrons' responses are plain r²SCAN's. The spectrum is of independent electrons on a finer mesh, with the empty bands raised by HSE06's shift. The index is at 633 nm, from ε∞ in a finite field, with that spectrum's dispersion. A defect's absorption can pull a cell's index below √ε∞.", "check_against_measurements": {"summary": "Against measurements on deposited films, at their measured densities, this method's mean error, and its root-mean-square error in a change, were: Young's modulus 15% high and 31% (9 cases, and 4 with no value); index 31% high and 76% (10 cases, and 7 with no value); dielectric constant κ 4% low and 23% (13 cases, and 1 with no value). Over amorphous materials of all sorts, they were 1% high and 2% for 50 bond lengths, and 1% high and 13% for 53 coordination numbers. The index did no better than predicting no change. No formation energy or thermal conductivity was compared.", "properties": {"Young's modulus": {"bar": "missed, with an error in a change of 31%, against a bar of 22% and 143% for predicting no change", "least_change_taken_as_resolved": "37%"}, "dielectric constant κ": {"bar": "missed, with an error in a change of 23%, against a bar of 15% and 40% for predicting no change", "least_change_taken_as_resolved": "27%"}, "mean bond length": {"bar": "missed, with an error in a change of 2.7% among films, against a bar of 2% and 22% for predicting no change", "least_change_taken_as_resolved": "4%"}, "mean coordination number": {"bar": "missed, with an error in a change of 13% (15% among films), against a bar of 10% and 69% for predicting no change", "least_change_taken_as_resolved": "17%"}}, "failed": {"refractive index": "an error in a change of 76%, against a bar of 3.5% and 18% for predicting no change"}}, "atoms_in_the_cell": {"B": 73, "C": 12, "H": 13, "N": 10}, "density_g_per_cm3": 2.025, "youngs_modulus_gpa": 218.841, "mean_coordination": 4.842, "mean_bond_length_angstrom": 1.716, "formation_energy_ev_per_atom": -0.026, "pressure_gpa": -1.498, "bulk_modulus_gpa": 137.069, "shear_modulus_gpa": 88.678, "hse06_gap_between_levels_at_gamma_ev": 0.804, "failures": ["It gave no response to a field. Its ε∞ was very uneven or far too large, as a level in the gap can make it, and is left out."], "structure_from_the_learned_potential": {"cubic_cell_side_angstrom": 9.622, "positions_angstrom": {"B": [[1.085, 7.938, 6.289], [5.333, 3.07, 3.197], [4.286, 1.54, 6.5], [5.985, 2.503, 6.866], [6.456, 0.875, 1.113], [7.406, 5.702, 9.086], [0.335, 4.29, 3.353], [1.44, 5.319, 2.335], [9.141, 8.123, 8.581], [2.028, 8.009, 0.821], [7.66, 3.417, 1.939], [8.355, 2.087, 4.881], [0.724, 2.842, 0.495], [2.953, 9.231, 8.397], [6.929, 7.155, 0.053], [3.924, 9.445, 1.689], [9.089, 0.926, 2.427], [8.213, 8.468, 7.018], [5.789, 3.652, 9.422], [1.225, 3.526, 2.03], [3.539, 3.062, 4.968], [3.612, 4.82, 3.245], [2.15, 5.214, 5.112], [7.844, 7.922, 3.347], [7.665, 1.356, 9.405], [4.446, 9.575, 7.299], [0.125, 0.628, 4.833], [9.591, 3.567, 7.822], [8.483, 2.83, 0.454], [6.261, 0.039, 5.089], [9.067, 8.396, 0.608], [0.264, 6.263, 1.343], [0.367, 8.319, 2.944], [0.332, 2.231, 5.438], [9.41, 9.041, 5.908], [7.298, 0.611, 2.672], [8.033, 2.092, 3.217], [8.005, 5.983, 1.134], [8.066, 0.112, 1.144], [0.456, 3.731, 6.318], [1.137, 4.718, 0.564], [6.27, 7.932, 2.699], [1.719, 1.912, 6.514], [4.372, 0.414, 9.225], [7.101, 1.477, 5.921], [1.345, 0.909, 7.931], [0.421, 9.111, 7.48], [7.558, 7.85, 1.497], [6.749, 2.591, 0.675], [6.494, 2.196, 2.373], [9.276, 6.426, 8.233], [0.5, 6.317, 6.726], [9.356, 1.195, 0.629], [8.236, 6.351, 6.725], [7.775, 7.253, 8.144], [1.063, 7.552, 7.983], [0.025, 5.946, 3.102], [9.229, 7.355, 5.51], [2.615, 1.087, 9.23], [3.711, 6.946, 2.158], [6.957, 9.492, 6.708], [8.254, 4.977, 3.542], [4.565, 0.125, 5.456], [6.906, 1.252, 7.768], [5.831, 5.416, 2.385], [9.281, 2.659, 2.051], [5.856, 7.982, 0.98], [5.087, 1.432, 7.974], [6.53, 4.221, 7.216], [5.452, 1.635, 5.266], [9.228, 3.603, 4.785], [9.181, 5.404, 9.557], [7.957, 4.65, 5.182]], "C": [[0.63, 7.843, 1.45], [9.143, 7.244, 3.881], [5.229, 9.477, 0.837], [7.337, 5.011, 2.217], [1.153, 1.445, 9.548], [1.395, 5.016, 6.444], [3.993, 2.067, 8.997], [9.403, 3.836, 9.245], [5.515, 8.784, 6.35], [0.553, 0.195, 3.355], [6.772, 9.056, 3.698], [2.351, 7.817, 8.898]], "H": [[2.122, 6.299, 4.644], [2.104, 8.116, 5.697], [3.688, 9.419, 4.729], [2.069, 4.919, 9.487], [2.218, 2.921, 2.305], [1.536, 0.559, 3.043], [3.168, 9.21, 7.116], [3.756, 4.081, 9.03], [3.458, 0.798, 2.205], [3.159, 7.078, 8.808], [3.13, 2.182, 8.266], [2.137, 4.949, 7.25], [5.471, 7.71, 6.213]], "N": [[3.184, 8.195, 1.729], [7.328, 5.101, 6.33], [4.929, 4.426, 2.838], [4.752, 2.569, 4.367], [2.892, 5.789, 2.465], [4.385, 3.387, 9.412], [3.012, 4.286, 4.45], [3.045, 2.286, 6.1], [5.245, 6.853, 2.226], [6.457, 4.682, 8.593]]}}, "structure_relaxed_by_dft": {"cubic_cell_side_angstrom": 9.622, "positions_angstrom": {"B": [[1.117, 7.902, 6.284], [5.243, 3.028, 3.116], [4.285, 1.567, 6.49], [5.961, 2.49, 6.79], [6.454, 0.91, 1.091], [7.46, 5.712, 8.904], [0.294, 4.334, 3.498], [1.355, 5.34, 2.445], [9.144, 8.108, 8.581], [2.024, 7.99, 0.836], [7.646, 3.419, 1.922], [8.258, 2.287, 4.882], [0.725, 2.848, 0.574], [2.921, 9.227, 8.405], [6.931, 7.177, 9.552], [3.93, 9.467, 1.671], [9.062, 0.924, 2.497], [8.212, 8.396, 6.894], [5.839, 3.674, 9.386], [1.165, 3.538, 2.123], [3.482, 3.018, 4.927], [3.538, 4.804, 3.238], [2.445, 5.238, 5.315], [7.795, 7.963, 3.325], [7.655, 1.344, 9.402], [4.45, 9.61, 7.356], [0.274, 0.551, 4.856], [0.096, 3.562, 7.835], [8.482, 2.814, 0.441], [6.22, 0.027, 5.034], [9.105, 8.356, 0.597], [0.204, 6.234, 1.348], [0.376, 8.303, 2.941], [0.369, 2.13, 5.463], [9.433, 8.991, 5.911], [7.279, 0.607, 2.674], [7.962, 2.136, 3.212], [7.917, 6.028, 1.054], [8.059, 0.103, 1.167], [0.698, 3.561, 6.39], [1.116, 4.693, 0.641], [6.132, 7.961, 2.582], [1.741, 1.983, 6.648], [4.389, 0.461, 9.178], [7.084, 1.432, 5.865], [1.353, 0.891, 7.966], [0.449, 9.099, 7.483], [7.502, 7.845, 1.475], [6.751, 2.609, 0.652], [6.452, 2.195, 2.331], [9.281, 6.372, 8.206], [0.534, 6.255, 6.701], [9.372, 1.2, 0.67], [8.283, 6.23, 6.686], [7.773, 7.251, 8.044], [1.08, 7.519, 7.986], [9.51, 5.909, 3.115], [9.237, 7.344, 5.489], [2.611, 1.11, 9.3], [3.656, 6.98, 2.237], [6.951, 9.437, 6.635], [8.008, 5.039, 3.41], [4.54, 0.105, 5.457], [6.886, 1.256, 7.76], [5.709, 5.398, 2.337], [9.257, 2.638, 2.06], [5.912, 8.118, 0.759], [5.067, 1.5, 7.967], [6.568, 4.179, 7.128], [5.397, 1.604, 5.203], [9.377, 3.567, 4.953], [9.21, 5.395, 9.56], [7.888, 4.501, 4.999]], "C": [[0.643, 7.82, 1.472], [9.063, 7.26, 3.863], [5.225, 9.53, 0.796], [7.211, 5.062, 2.093], [1.176, 1.453, 0.002], [1.52, 4.981, 6.525], [3.953, 2.147, 8.964], [9.456, 3.839, 9.27], [5.486, 8.786, 6.355], [0.604, 0.17, 3.365], [6.681, 9.012, 3.644], [2.361, 7.797, 8.92]], "H": [[2.805, 6.358, 5.109], [2.155, 8.084, 5.735], [3.615, 9.39, 4.792], [2.09, 4.89, 9.612], [2.172, 2.939, 2.379], [1.538, 0.582, 2.96], [3.128, 9.342, 7.131], [3.791, 4.177, 9.021], [3.476, 0.854, 2.142], [3.188, 7.069, 8.841], [3.143, 2.323, 8.219], [2.195, 5.026, 7.402], [5.415, 7.704, 6.271]], "N": [[3.175, 8.231, 1.749], [7.432, 5.009, 6.262], [4.811, 4.378, 2.747], [4.671, 2.511, 4.296], [2.8, 5.839, 2.552], [4.412, 3.453, 9.375], [2.959, 4.25, 4.439], [3.049, 2.274, 6.109], [5.172, 6.828, 2.355], [6.52, 4.672, 8.509]]}}, "run_times": ["melt and quenches on learned NEPs in LAMMPS, and an anneal on PET-MAD-S 1.6, 6 runs (106 to 110 atoms): 5,816 to 6,937 s each on 4 vCPUs (AMD EPYC).", "r²SCAN+rVV10 relaxation in VASP, 6 runs (106 to 110 atoms): 526 to 1,326 s each on 16 vCPUs (AMD EPYC, Intel Xeon).", "r²SCAN response to a field in VASP, 4 runs (106 to 110 atoms): 866 to 1,137 s each on 16 vCPUs (AMD EPYC).", "r²SCAN+rVV10 force constants in VASP, 4 runs (106 to 110 atoms): 509 to 651 s each on 16 vCPUs (AMD EPYC).", "r²SCAN+rVV10 elastic constants in VASP, 6 runs (106 to 110 atoms): 669 to 1,182 s each on 16 vCPUs (AMD EPYC, Intel Xeon).", "HSE06 levels in VASP, 4 runs (106 to 110 atoms): 73 to 122 s each on 16 vCPUs (AMD EPYC).", "r²SCAN optical spectrum in VASP, 4 runs (106 to 110 atoms): 195 to 362 s each on 16 vCPUs (AMD EPYC, Intel Xeon)."]}